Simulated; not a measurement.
{"formula": "CuNbO3", "space_group": "P2_1/c", "property": "doping limits", "method": {"name": "r²SCAN supercells of the charged native defects, at one k-point, relaxed in VASP, given their energies by single points in our DFT code, corrected for their size, and set against HSE06's band edges", "program": "VASP 6.6.1 for the supercells' structures, with our DFT code for their energies, our DFT code for the band edges and the permittivity, and pydefect 0.10.1 for the correction", "known_error": "Where two crystals' limits differed by 0.75 eV or more, the one with the lower value had reached the higher measured carrier density in 26 of 26 p-type pairs, mostly against three oxides, and 36 of 47 n-type ones, and in wide gaps the limits can be too hopeful by 0.7 eV or more. Those tests had VASP's energies for the supercells, and not our DFT code's. The cells weren't relaxed again in our DFT code, which would usually change the energies only slightly."}, "notes": ["The limits are from vacancies of Cu, Nb and O; interstitial Cu, Nb and O; the antisites O on Cu, O on Nb, Cu on O, Nb on O, Nb on Cu and Cu on Nb. Of the sites of O, only three were calculated. Net charges are in brackets, with any spin. With its electrons paired, each is taken at its usual charges, or, if it has none, at growing charges of both signs, up to one that is too great for it, and beyond 4 only as far as its ions' full charges lead. Unpaired electrons are tried where one of those states has a level for them. A listed state needn't be the defect's stable one anywhere in the gap, and at a high charge may include carriers that the host traps beside it. The supercell has 80 atoms, and its images lie 10.2 Å apart. There, at one mean-value k-point, away from Γ, VASP relaxed 104 defect structures with PBEsol, and then, with r²SCAN, each defect's best at each charge that it held. A relaxation stops, often at its first step in the second functional, once it is predicted to gain under 4 meV more in the first or 8 meV in the second, and that gain is counted. One that runs out of steps may have up to 50 meV left. The size correction (after Kumagai and Oba) uses a static permittivity of 35 to 54 by axis.", "A limit is the Fermi level at which the first of these native defects costs nothing, and says nothing of whether a dopant dissolves or is shallow.", "The remaining notes are on the crystal's structure and ground state.", "A real form can lie above another if it is made at high pressure or temperature. DFT can also misrank two forms, as r²SCAN puts rutile above anatase, and hcp Co above bcc.", "r²SCAN binds monovalent Cu in oxides too weakly against divalent Cu and the metal, by about 0.1 eV for each Cu atom in our test against measurement. So it makes Cu₂O unstable against CuO and Cu, though the real one is stable.", "r²SCAN puts Cu's and Ag's filled d levels too high, so such a compound's gap is typically 0.8 to 1.5 eV too narrow, and can close."], "caution": "Some of these results are doubtful; see the notes after them.", "values": {"host_band_gap_eV": 1.82, "p_type_limit_above_valence_band_eV": null, "n_type_limit_below_conduction_band_eV": 1.19, "growth_for_these_limits": "the only one that competing phases leave"}, "structure": {"cell": {"a": 5.65, "b": 5.115, "c": 7.685, "beta": 95.35}, "sites": [["Cu", "4e", 0.2403, 0.2303, 0.0025], ["Nb", "4e", 0.2584, 0.732, 0.2815], ["O", "4e", 0.0527, 0.0646, 0.8079], ["O", "4e", 0.247, 0.6215, 0.0056], ["O", "4e", 0.437, 0.0549, 0.1917]], "relaxed_in": "r²SCAN", "starting_structure": "a measured one from the Crystallography Open Database"}, "ground_state": {"method": "r²SCAN", "program": "our DFT code", "energy_above_hull_meV_per_atom": 73, "magnetic_order": "none"}, "notes_on_the_results": {"notes": ["Aligned by the mean electrostatic potential, HSE06's valence-band top lies 0.89 eV below r²SCAN's, and its conduction-band bottom 0.12 eV above r²SCAN's, whose gap is 0.82 eV with the supercell's settings. The chemical potentials are bounded by the crystal's competing phases, calculated in our DFT code with r²SCAN at 0 K, and by O₂ at 1000 K and 1 bar, with free energies from CODATA and the NIST-JANAF tables. Any lower form of its own formula is ignored. These energies put the crystal 73 meV per atom above its competing phases of other formulas, so it is taken as level with them, which narrows the chemical potentials' range or fixes them. No growth is in equilibrium with so unstable a crystal. Its own atoms' chemical potentials are on average 0.07 eV higher than those that are used, and one element's may be many times that, which could shift a limit either way.", "The formation energies and limits are from single points in our DFT code with r²SCAN, at the same k-point, on the structures that VASP relaxed in that functional. The elements' energies are our DFT code's too, as the chemical potentials are. The structures, the spins and the orbitals that decide which states count are VASP's. So are r²SCAN's own gap and band edges above. For O on Nb (2−, spin 1/2) our DFT code didn't reach VASP's electronic state, so the energy is VASP's, plus the two codes' difference at that defect's nearest other charge, if it has one.", "p-type limit: not settled, since the whole cell rearranged around one form of Nb on O (7+, spin 1), which might pin first. The structures that did settle put it at 0.58 eV or more, counted from the valence-band top into the gap. With the Fermi level at that value, Nb on Cu (4+) costs nothing. This is with chemical potentials, counted from the elements at 0 K, of 0.00 eV for Cu, −6.26 eV for Nb and −1.54 eV for O, in equilibrium with elemental Cu, solid CuO from the Materials Project and solid Nb₂O₅ from the Materials Project.", "In that growth, with the Fermi level at the valence-band top, the formation energies, in the order in which the donors would pin it, are −2.30 eV for Nb on Cu (4+), 0.17 eV for interstitial Cu (2+, spin 1/2), 0.29 eV for the O vacancy (2+), 1.06 eV for Nb on O (6+, spin 1/2), 1.62 eV for Nb on O (7+, spin 1), 0.77 eV for Cu on O (3+), 2.04 eV for Nb on O (5+), 1.76 eV for Cu on O (2+, spin 1/2), 3.85 eV for Nb on O (4+, spin 1/2), 5.16 eV for Nb on O (3+), 2.96 eV for Cu on O (+), 6.76 eV for Nb on O (2+, spin 1/2) and 8.36 eV for Nb on O (+). The energy of interstitial Cu (+) isn't given, since its structure may not be the lowest. The energy of interstitial Nb (5+) isn't given, since its structure may not be the lowest. Where a defect costs more at a greater charge, by these energies it never takes that charge with the Fermi level in the gap. Nb on Cu (4+) has 6 O at 1.93 to 2.18 Å, where Cu had 3 O at 1.94 to 2.00 Å, and lies 0.6 Å off the site.", "n-type limit: 1.19 eV, counted from the conduction-band bottom into the gap. With the Fermi level there, the Cu vacancy (−) costs nothing. This is in the same growth.", "In that growth, with the Fermi level at the conduction-band bottom, the formation energies, in the order in which the acceptors would pin it, are −1.19 eV for the Cu vacancy (−), −3.44 eV for the Nb vacancy (4−, spin 1/2), −3.89 eV for the Nb vacancy (5−), −2.12 eV for Cu on Nb (3−, spin 1/2), −2.53 eV for Cu on Nb (4−), −0.90 eV for O on Cu (3−), −0.90 eV for O on Nb (5−), −0.61 eV for O on Nb (4−, spin 1/2), 1.23 eV for O on Nb (3−, spin 1), 1.84 eV for O on Nb (2−, spin 1/2), 1.04 eV for interstitial O (−, spin 1/2) and 1.85 eV for O on Cu (−). The energy of interstitial O (2−) isn't given, since its structure may not be the lowest. For a lower form of O on Nb (5−) and O on Nb (7−) there is only a rough estimate from PBEsol, by which each would pin the Fermi level later. Around the Cu vacancy (−), its 3 nearest O (at first 1.94 to 2.00 Å away) move about 0.05 Å outwards.", "The O vacancy (3+), O on Cu (+), O on Nb (+) and O on Nb (−) are left out, since each doesn't hold that charge here, and takes electrons from the valence band or from distant atoms. Cu on O (−) and Nb on O (−) are left out, since each doesn't hold that charge here, and gives electrons to the conduction band or to distant atoms. Whether a defect holds a charge was tested only in PBEsol or r²SCAN, so a state that is left out might be held with the Fermi level between r²SCAN's band edge and HSE06's. A hole or an electron in a wide orbital that is made of a band's own states is taken to move with that band's edge from r²SCAN to HSE06. The formation energies above include that change, which is 0.89 eV for Nb on O (7+, spin 1).", "The remaining notes are on the crystal's structure and ground state.", "The crystal's relaxation began in space group Pc with 20 atoms in the primitive cell, and ended within 0.03 Å of the higher symmetry of space group P2_1/c.", "Another structure of this formula, a measured one (COD 1530352) in space group C2/m, lies 41 meV per atom below the crystal."]}, "run_times": {"this_property": ["Our DFT code, r²SCAN single point (20 atoms, 48 k-points): 16 s on 4 vCPUs (Intel Xeon).", "Our DFT code, r²SCAN single point (20 atoms, 168 k-points): 8 s on 16 vCPUs (AMD EPYC).", "Our DFT code, HSE06 single point with band energies (20 atoms, 72 k-points, bands at 4 k-points): 2.9 min on 16 vCPUs (Intel Xeon).", "Our DFT code, r²SCAN single point with band energies (20 atoms, 80 k-points, bands at 4 k-points): 19 s on 4 vCPUs (Intel Xeon).", "Our DFT code, r²SCAN DFPT Γ-point phonons, permittivity and Born charges with their ground state (20 atoms, 96 k-points, further k-points of its own for the field's response): 1.9 min on 16 vCPUs (AMD EPYC).", "pydefect, finite-size charge corrections, 135 runs: 2 to 4 s each on 4 vCPUs, summing to 6.1 min.", "Our DFT code, r²SCAN single point, 29 runs (1 k-point): from 25 s (80 atoms, charged cell) to 2.9 min (79 atoms, charged cell) on 4 vCPUs (Intel Xeon), summing to 38 min.", "Its runs, timed or not, include those on the perfect crystal, and any on an element, but not those behind its hull of competing phases."]}}